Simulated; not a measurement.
{"formula": "Sc4Co3Pt", "space_group": "R-3m", "property": "electric field gradients and quadrupole couplings", "method": {"name": "r²SCAN", "program": "dft", "known_error": "These runs use the DFT code's usual PAW data, as the ground state did."}, "notes": ["The gradients are for atoms at rest. Vzz is the tensor's principal value of largest size. A coupling is the size of eQVzz/h, for the isotope's tabulated quadrupole moment Q (Stone, IAEA, INDC(NDS)-0833, 2021). A site's number counts its element's sites in the structure's order.", "Spin–orbit coupling is left out, which can move the gradients at and beside Pt. In our tests it moved some heavy elements' by next to nothing, and Bi's in Bi₂Se₃ by over half.", "We haven't compared a gradient at Pt with measurement, so the known error doesn't cover it.", "The gradients are those of the magnetic state, whose order, uneven filling of the orbitals or slight distortion can give a site a gradient or an asymmetry that the structure's symmetry forbids. Where it makes a site's atoms differ, the largest is given. An NQR line leaves out the hyperfine field of that order, which would split it.", "The remaining notes are on the crystal's structure and ground state.", "r²SCAN can give a metal moments that are too large, or that the real one lacks, and can choose the wrong order."], "caution": "The crystal's structure or ground state is in some doubt; see the notes after the results.", "values": {"sites": {"Sc1": {"Vzz_1e21_V_per_m2": 0.45, "asymmetry": 0.0, "isotope": "45Sc", "quadrupole_coupling_size_MHz": 2.39, "highest_NQR_line_MHz": 0.512}, "Sc2": {"Vzz_1e21_V_per_m2": -0.42, "asymmetry": 0.0, "isotope": "45Sc", "quadrupole_coupling_size_MHz": 2.22, "highest_NQR_line_MHz": 0.477}, "Co1": {"Vzz_1e21_V_per_m2": 0.86, "asymmetry": 0.0, "isotope": "59Co", "quadrupole_coupling_size_MHz": 8.78, "highest_NQR_line_MHz": 1.88}, "Co2": {"Vzz_1e21_V_per_m2": 0.24, "asymmetry": 0.0, "isotope": "59Co", "quadrupole_coupling_size_MHz": 2.47, "highest_NQR_line_MHz": 0.53}, "Pt": {"Vzz_1e21_V_per_m2": -2.05, "asymmetry": 0.0, "Vzz_axis": "along c (towards a neighbouring Sc)"}}}, "structure": {"cell": {"a": 4.505, "c": 22.057}, "sites": [["Sc", "6c", 0, 0, 0.122], ["Sc", "6c", 0, 0, 0.3721], ["Co", "3a", 0, 0, 0], ["Co", "6c", 0, 0, 0.2497], ["Pt", "3b", 0, 0, 0.5]], "relaxed_in": "r²SCAN", "starting_structure": "a guess, made by putting other elements into another crystal's structure, and relaxing or resizing it with learned potentials"}, "ground_state": {"method": "r²SCAN", "program": "dft", "energy_above_hull_meV_per_atom": 0, "magnetic_order": "ferromagnetic"}, "notes_on_the_results": {"notes": ["By Löwdin's projections in the DFT code, Pt's d orbitals hold 8.98 electrons, and dxy + dx²−y² − (dxz + dyz)/2 − dz² is −0.01, with z along the axis of Vzz. These counts move charge from anions to cations, so they compare only between sites with like neighbours, and to about 0.03 electron. A positive imbalance makes Vzz more positive, but uneven p orbitals, which aren't counted, often outweigh it.", "The gradient at Pt is what is left of large parts that cancel.", "At Sc1, Sc2, Co1 and Co2, a coarser mesh of k-points may change the gradient by up to a quarter, or by 0.04 × 10²¹ V/m² where it is small.", "The remaining notes are on the crystal's structure and ground state.", "Learned potentials relaxed some other structures of this formula and put them higher, and DFT didn't calculate them, so one may still be lower."]}, "run_times": {"this_property": ["r²SCAN single point with electric field gradients (8 atoms, 2,916 k-points, spin-polarised): 54 s on 16 vCPUs (Intel Xeon).", "r²SCAN single point with electric field gradients on a coarser k-mesh as a check (8 atoms, 1,372 k-points, spin-polarised): 1.7 min on 4 vCPUs (Intel Xeon).", "r²SCAN single point (8 atoms, 864 k-points, spin-polarised): 27 s on 16 vCPUs (AMD EPYC).", "Together these used 28 vCPU-minutes."]}}